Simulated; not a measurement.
{"formula": "Na3CuFe3O8", "space_group": "R-3m", "property": "band gap", "method": {"name": "HSE06, without phonons or spin–orbit coupling", "program": "dft", "known_error": "In our tests on 44 magnetic insulators of 3d metals, HSE06 missed the measured gap, mostly an edge of absorption, by 0.7 eV on average, and was usually too wide."}, "notes": ["Those differ slightly, which adds to the error of any difference between the runs, and can by itself fail a check.", "Whether the gap is direct is judged in the zone of the magnetic cell, which is twice as large as the crystal's primitive cell and folds its bands.", "HSE06 can hold up moments and open a false gap in a compound that is really a metal, as many with one d electron or a mixed valence are.", "The remaining notes are on the crystal's structure and ground state.", "r²SCAN binds monovalent Cu in oxides too weakly against divalent Cu and the metal, by about 0.1 eV for each Cu atom in our test against measurement. So it makes Cu₂O unstable against CuO and Cu, though the real one is stable.", "r²SCAN+U can choose the wrong magnetic order, or give one to a crystal that really has none."], "caution": "The crystal's structure or ground state is in some doubt; see the notes after the results.", "structure": {"cell": {"a": 5.953, "c": 16.195}, "sites": [["Na", "9d", 0.5, 0, 0.5], ["Cu", "3a", 0, 0, 0], ["Fe", "9e", 0.5, 0, 0], ["O", "6c", 0, 0, 0.2654], ["O", "18h", 0.1655, 0.8345, 0.0637]], "relaxed_in": "r²SCAN+U (U = 2.5 eV on Fe)", "starting_structure": "a calculated one, made by putting other elements into a structure from the Materials Project or the Crystallography Open Database and relaxing it with the learned potential PET-OMat"}, "values": {"band_gap_eV": 0.27, "gap_type": "indirect", "least_direct_gap_eV": 0.98, "sizes_of_the_largest_moments_within_atomic_spheres_μB": {"Fe": 4.02, "Cu": 1.06, "O": 0.39}}, "ground_state": {"method": "r²SCAN+U", "program": "dft", "energy_above_hull_meV_per_atom": 51, "band_gap_eV": 0.0, "magnetic_order": "antiferromagnetic"}, "notes_on_the_results": {"notes": ["The remaining notes are on the crystal's structure and ground state.", "In its magnetic order, a distortion strains the crystal by up to 1.6% and shifts atoms by up to 0.05 Å, which is averaged out in the structure that is given.", "The ground state's Fermi level lies about 0.4 eV below a gap of about 0.4 eV, with 2 holes between them for every 30 atoms.", "The crystal comes out as a metal with its U, which suits insulators: a U favours moments, and an order of charges or orbitals that would open a gap can be missed."]}, "run_times": {"this_property": ["HSE06 single point with band energies, 2 runs (30 atoms, 48 k-points, spin-polarised): 78 s (bands at 6 k-points) and 2.0 min (bands at 5 k-points) on 32 vCPUs (AMD EPYC).", "PBEsol+U single point, 6 runs (30 atoms, 8 k-points, spin-polarised): 9 to 34 s each on 4 vCPUs, summing to 2.3 min.", "PBEsol+U search for the lowest filling of the orbitals (30 atoms, 8 k-points, spin-polarised, light settings): 18 s on 4 vCPUs (AMD EPYC 9R45).", "HSE06 single point with band energies (30 atoms, 48 k-points, bands at 6 k-points, spin-polarised): 19 min on 32 vCPUs (AMD EPYC).", "Together these used 12 vCPU-hours."]}}